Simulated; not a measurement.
{"formula": "Zr3Cu4Si4", "space_group": "Immm", "property": "relaxed structure and formation energy", "method": {"name": "r²SCAN", "program": "dft", "known_error": "On alloys and other crystals with few anions or none in our tests, it missed measured formation enthalpies by 0.05 eV per atom and volumes by 1.5% on average."}, "notes": ["A learned potential took the relaxation's first steps, and DFT finished it. No distortion of lower symmetry was looked for, except any that an order of spins or orbitals brings, so the crystal may be unstable against one.", "The hull is built from a list of measured and predicted phases of these elements, in the same method. Most of those were relaxed by a learned potential and then loosely by DFT, which in a few left the potential's cell as it was.", "In our tests the cohesive energies of 22 transition metals missed by 0.4 eV per atom on average, and a compound carries its elements' errors in proportion.", "The states at the Fermi level are averaged over about 0.1 eV.", "A label such as Zr1 counts that element's sites, in the structure's order.", "The formation energy is relative to ω-Zr (lower in r²SCAN than its usual form), fcc Cu and diamond Si.", "Our list of phases has no other structure of this formula, so none was compared."], "structure": {"cell": {"a": 3.926, "b": 6.375, "c": 13.059}, "sites": [["Zr", "2a", 0, 0, 0], ["Zr", "4j", 0.5, 0, 0.3749], ["Cu", "8l", 0, 0.3083, 0.3304], ["Si", "4h", 0, 0.1906, 0.5], ["Si", "4i", 0, 0, 0.2156]], "relaxed_in": "r²SCAN", "before_relaxation": {"source": "a calculated one from the Materials Project", "space_group": "Immm", "cell": {"a": 3.928, "b": 6.362, "c": 13.066}, "sites": [["Zr", "2a", 0, 0, 0], ["Zr", "4j", 0.5, 0, 0.3749], ["Cu", "8l", 0, 0.3079, 0.3305], ["Si", "4h", 0, 0.191, 0.5], ["Si", "4i", 0, 0, 0.2154]]}}, "values": {"formation_energy_eV_per_atom": -0.621, "energy_above_hull_meV_per_atom": 0, "cohesive_energy_eV_per_atom": 5.29, "band_gap_eV": 0.0, "states_at_fermi_level_per_eV_per_atom": 0.44, "unenhanced_sommerfeld_coefficient_mJ_per_K2_per_mol_of_atoms": 1.03, "density_g_per_cm3": 6.51, "volume_Å3_per_atom": 14.86, "magnetic_order": "none", "dimensions_of_bonding": 3, "is_polar": false, "nearest_neighbours_Å": {"Cu–Si": 2.34, "Zr–Si": 2.78}, "neighbours": {"Zr1": "6 Si (4 at 2.78 and 2 at 2.82 Å), 8 Cu at 3.20 Å and 4 Zr at 3.58 Å", "Zr2": "6 Si (4 at 2.83 and 2 at 2.86 Å), 6 Cu (4 at 2.84 and 2 at 2.95 Å) and 3 Zr (1 at 3.27 and 2 at 3.58 Å) [2 more Si at 3.40 Å]", "Cu": "4 Si (1 at 2.34, 2 at 2.39 and 1 at 2.47 Å), 1 Cu at 2.44 Å and 5 Zr (2 at 2.84, 1 at 2.95 and 2 at 3.20 Å) [2 more Cu at 2.97 Å]", "Si1": "2 Cu at 2.34 Å, 1 Si at 2.43 Å and 6 Zr (2 at 2.78 and 4 at 2.83 Å)", "Si2": "6 Cu (4 at 2.39 and 2 at 2.47 Å) and 3 Zr (1 at 2.82 and 2 at 2.86 Å)"}, "lowest_mixture_of_other_formulas": [{"formula": "ZrCuSi", "space_group": "Pnma", "share_of_atoms": 0.545, "formation_energy_eV_per_atom": -0.709, "structure_is_from": "the Materials Project"}, {"formula": "ZrCu2Si2", "space_group": "I4/mmm", "share_of_atoms": 0.455, "formation_energy_eV_per_atom": -0.5, "structure_is_from": "Alexandria"}], "energy_above_that_mixture_meV_per_atom": -6}, "notes_on_the_results": {"notes": ["The relaxed crystal is itself among the listed phases, one from the Materials Project, and the Materials Project or the COD lists a sample in its space group.", "No lower state came from starting with parallel or opposed spins."]}, "run_times": {"relaxation_and_ground_state": ["r²SCAN single point, 9 runs (11 atoms): from 15 s (192 k-points, light settings) to 53 s (192 k-points, spin-polarised, light settings) on 4 vCPUs, summing to 4.8 min.", "r²SCAN single point, 3 runs (22 atoms, spin-polarised, light settings): from 18 s (120 k-points) to 25 s (96 k-points) on 16 vCPUs (AMD EPYC), summing to 68 s.", "r²SCAN relaxation (11 atoms, 240 k-points, 6 steps): 58 s on 16 vCPUs (Intel Xeon).", "r²SCAN single point with band energies (11 atoms, 288 k-points, bands at 210 k-points): 21 s on 16 vCPUs (AMD EPYC).", "Together these used 58 vCPU-minutes."]}}